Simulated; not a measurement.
{"series": "H replaced by X (1.0 per nm², or 1/12 for each (1×1) cell of the unreconstructed face), on 4H-SiC(0001), with one H on each top Si atom", "what_changes": "the halogen X", "about": "These values are gathered from the members' own records, and the series may have further members that aren't given here. A pair of members is compared in the methods that have both. The methods disagree on it if two put it in opposite orders, each by more than any stated margin, and it's otherwise too close to tell if one is within that margin. Signs are counted likewise. A percentage is null where the mean size is within the margin. Agreement between methods doesn't show that they're right.", "quantities": [{"quantity": "the mean energy of H(surface) + HX(g) → X(surface) + H₂(g), in eV", "methods_and_checks": ["r²SCAN+rVV10, on the lowest structures that a search on learned potentials and DFT's relaxations found. A mean or a change counts from the starting surface. RPBE, rev-vdW-DF2 and HSE06 are single points on the r²SCAN+rVV10 structures and lattice, and of those only rev-vdW-DF2 has dispersion. The cell keeps the untreated lattice, so a modified layer can be strained. Energies have no zero-point, thermal or spin–orbit terms, and none is a barrier. Against measurements, r²SCAN+rVV10 overbound atoms on metals by a mean 12% of their bonds (28% for halogens), where RPBE erred by 5%, and its shifts of levels were off by 38%. Both missed our marks. No binding energy was checked on a semiconductor."], "members": [{"member": "F", "note": "The added atoms lie on the surface, and break none of its back bonds.", "r²SCAN+rVV10": -1.41, "RPBE": -1.12, "rev-vdW-DF2": -1.29, "HSE06": -1.17}, {"member": "Cl", "note": "The added atoms lie on the surface, and break none of its back bonds.", "r²SCAN+rVV10": -0.99, "RPBE": -0.62, "rev-vdW-DF2": -0.95, "HSE06": -0.73}, {"member": "Br", "note": "The added atoms lie on the surface, and break none of its back bonds.", "r²SCAN+rVV10": -0.96, "RPBE": -0.56, "rev-vdW-DF2": -0.92, "HSE06": -0.69}, {"member": "I", "note": "The added atoms lie on the surface, and break none of its back bonds.", "r²SCAN+rVV10": -0.84, "RPBE": -0.4, "rev-vdW-DF2": -0.81, "HSE06": -0.55}], "agreement": {"margin": 0.03, "all methods": {"on_each_member's_sign": {"agree": 4, "disagree": 0}, "on_each_pair's_order": {"agree": 5, "disagree": 0, "too_close_to_tell": 1}}, "RPBE against r²SCAN+rVV10": {"on_each_member's_sign": {"agree": 4, "disagree": 0}, "on_each_pair's_order": {"agree": 5, "disagree": 0, "too_close_to_tell": 1}, "mean_difference": 0.375, "mean_absolute_difference_as_percent_of_the_mean_size": 35.7, "mean_absolute_difference_in_changes_between_members_as_percent_of_their_mean_size": 27.6}, "rev-vdW-DF2 against r²SCAN+rVV10": {"on_each_member's_sign": {"agree": 4, "disagree": 0}, "on_each_pair's_order": {"agree": 5, "disagree": 0, "too_close_to_tell": 1}, "mean_difference": 0.0575, "mean_absolute_difference_as_percent_of_the_mean_size": 5.5, "mean_absolute_difference_in_changes_between_members_as_percent_of_their_mean_size": 15.5}, "HSE06 against r²SCAN+rVV10": {"on_each_member's_sign": {"agree": 4, "disagree": 0}, "on_each_pair's_order": {"agree": 5, "disagree": 0, "too_close_to_tell": 1}, "mean_difference": 0.265, "mean_absolute_difference_as_percent_of_the_mean_size": 25.2, "mean_absolute_difference_in_changes_between_members_as_percent_of_their_mean_size": 9.2}}}, {"quantity": "the rise of the vacuum level over the slab's inside, in eV", "methods_and_checks": ["r²SCAN+rVV10, on the lowest structures that a search on learned potentials and DFT's relaxations found. A mean or a change counts from the starting surface. RPBE, rev-vdW-DF2 and HSE06 are single points on the r²SCAN+rVV10 structures and lattice, and of those only rev-vdW-DF2 has dispersion. The cell keeps the untreated lattice, so a modified layer can be strained. Energies have no zero-point, thermal or spin–orbit terms, and none is a barrier. Against measurements, r²SCAN+rVV10 overbound atoms on metals by a mean 12% of their bonds (28% for halogens), where RPBE erred by 5%, and its shifts of levels were off by 38%. Both missed our marks. No binding energy was checked on a semiconductor."], "members": [{"member": "F", "r²SCAN+rVV10": 0.19, "RPBE": 0.18, "rev-vdW-DF2": 0.18, "HSE06": 0.2}, {"member": "Cl", "r²SCAN+rVV10": 0.16, "RPBE": 0.15, "rev-vdW-DF2": 0.15, "HSE06": 0.17}, {"member": "Br", "r²SCAN+rVV10": 0.15, "RPBE": 0.13, "rev-vdW-DF2": 0.13, "HSE06": 0.16}, {"member": "I", "r²SCAN+rVV10": 0.13, "RPBE": 0.11, "rev-vdW-DF2": 0.11, "HSE06": 0.15}], "agreement": {"margin": 0.03, "all methods": {"on_each_member's_sign": {"agree": 4, "disagree": 0}, "on_each_pair's_order": {"agree": 2, "disagree": 0, "too_close_to_tell": 4}}, "RPBE against r²SCAN+rVV10": {"on_each_member's_sign": {"agree": 4, "disagree": 0}, "on_each_pair's_order": {"agree": 2, "disagree": 0, "too_close_to_tell": 4}, "mean_difference": -0.015, "mean_absolute_difference_as_percent_of_the_mean_size": 9.5, "mean_absolute_difference_in_changes_between_members_as_percent_of_their_mean_size": 21.1}, "rev-vdW-DF2 against r²SCAN+rVV10": {"on_each_member's_sign": {"agree": 4, "disagree": 0}, "on_each_pair's_order": {"agree": 2, "disagree": 0, "too_close_to_tell": 4}, "mean_difference": -0.015, "mean_absolute_difference_as_percent_of_the_mean_size": 9.5, "mean_absolute_difference_in_changes_between_members_as_percent_of_their_mean_size": 21.1}, "HSE06 against r²SCAN+rVV10": {"on_each_member's_sign": {"agree": 4, "disagree": 0}, "on_each_pair's_order": {"agree": 2, "disagree": 0, "too_close_to_tell": 4}, "mean_difference": 0.0125, "mean_absolute_difference_as_percent_of_the_mean_size": 7.9, "mean_absolute_difference_in_changes_between_members_as_percent_of_their_mean_size": 15.8}}}, {"quantity": "the energy to take off SiX(g), in eV", "methods_and_checks": ["r²SCAN+rVV10. Each value is one local removal from the lowest structure that a search found, with ligands from within 5 Å. What stays behind was only relaxed, so a value is an upper bound, and can jump by several eV between members with the atom that was within reach and how well its hole heals. All the methods share those structures, so their agreement doesn't make such a jump a trend in etching. None has been checked against a measurement. RPBE, rev-vdW-DF2 and HSE06 are single points on the r²SCAN+rVV10 structures and lattice, and of those only rev-vdW-DF2 has dispersion. The cell keeps the untreated lattice, so a modified layer can be strained. Energies have no zero-point, thermal or spin–orbit terms, and none is a barrier."], "members": [{"member": "F", "note": "Bonds cut: 3 C–Si, 1 Si–H and 1 Si–F. It had none of its 1 ligand, and took 1 from other atoms.", "r²SCAN+rVV10": 8.67, "RPBE": 7.44, "rev-vdW-DF2": 8.22, "HSE06": 8.36}, {"member": "Cl", "note": "Bonds cut: 3 C–Si, 1 Si–H and 1 Si–Cl. It had none of its 1 ligand, and took 1 from other atoms.", "r²SCAN+rVV10": 8.47, "RPBE": 7.1, "rev-vdW-DF2": 8.09, "HSE06": 8.11}, {"member": "Br", "note": "Bonds cut: 3 C–Si, 1 Si–H and 1 Si–Br. It had none of its 1 ligand, and took 1 from other atoms.", "r²SCAN+rVV10": 8.39, "RPBE": 6.98, "rev-vdW-DF2": 8.01, "HSE06": 8.01}, {"member": "I", "note": "Bonds cut: 3 C–Si, 1 Si–H and 1 Si–I. It had none of its 1 ligand, and took 1 from other atoms.", "r²SCAN+rVV10": 8.28, "RPBE": 6.83, "rev-vdW-DF2": 7.94, "HSE06": 7.88}], "agreement": {"margin": 0.03, "all methods": {"on_each_member's_sign": {"agree": 4, "disagree": 0}, "on_each_pair's_order": {"agree": 6, "disagree": 0}}, "RPBE against r²SCAN+rVV10": {"on_each_member's_sign": {"agree": 4, "disagree": 0}, "on_each_pair's_order": {"agree": 6, "disagree": 0}, "mean_difference": -1.36, "mean_absolute_difference_as_percent_of_the_mean_size": 16.1, "mean_absolute_difference_in_changes_between_members_as_percent_of_their_mean_size": 56.0}, "rev-vdW-DF2 against r²SCAN+rVV10": {"on_each_member's_sign": {"agree": 4, "disagree": 0}, "on_each_pair's_order": {"agree": 6, "disagree": 0}, "mean_difference": -0.387, "mean_absolute_difference_as_percent_of_the_mean_size": 4.6, "mean_absolute_difference_in_changes_between_members_as_percent_of_their_mean_size": 26.4}, "HSE06 against r²SCAN+rVV10": {"on_each_member's_sign": {"agree": 4, "disagree": 0}, "on_each_pair's_order": {"agree": 6, "disagree": 0}, "mean_difference": -0.363, "mean_absolute_difference_as_percent_of_the_mean_size": 4.3, "mean_absolute_difference_in_changes_between_members_as_percent_of_their_mean_size": 23.2}}}]}